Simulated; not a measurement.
{"material": "amorphous SiO₂/largely crystalline HfO₂ with an oxide layer of 50% La and 50% Pm", "family": "dipole layers between amorphous silica and largely crystalline hafnia", "design": {"dopant": "La", "codopant": "Pm", "share": 50}, "added_cations_1e14_per_cm2": {"La": 3.63, "Pm": 3.63}, "method": "Learned potentials made this structure. NEP89 quenched the two films, and PET-MAD relaxed them, and then, with every mass set to 25 u, melted the middle of the stack at 5000 K, held it at 3200 K for 4.5 ps, cooled it to 1400 K in 9 ps and then to 100 K, and relaxed it. r²SCAN in our DFT code at 500 eV (PAW, Γ point, dipole correction) then relaxed it for up to 12 steps, towards 0.12 eV/Å. Atoms tagged 0 stayed where the potentials put them, and those tagged 2 moved as one body. The undoped stacks' and crystalline oxides' values were calculated beforehand in our DFT code, with the same PAW files. A threshold shift is the vacuum step of a blank, which is the same stack with a layer of HfO₂, less this stack's. The learned potential is poor for open 4f shells, so it melted La in place of Pm, and only the DFT relaxation tells the two apart. There Pm is trivalent, with its 4f electrons held in the core, so their levels are left out of the gap.", "check_against_measurements": "This method missed its check: for six elements, differences between mean shifts were 0.32 V off, where 0.25 was allowed and predicting no change gives 0.44. That supports a large change's direction, and not its size. The other quantities are unchecked. No measured shift was compared for Pm.", "limits": "There is no silicon channel, gate metal or fixed charge, and the layer was put at the interface by hand. The potentials have no explicit long-range electrostatics. PET-MAD's energies favour large dipoles more than r²SCAN's do, so it probably exaggerates differences between layers. The slab's free faces can set its gap. The melt's height is fixed by an assumed volume for each oxide, which the added thickness mostly repeats.", "note": "This is one small glass. Its step scatters from glass to glass by 0.6 to 1.2 V, depending on the layer, so only the mean of many is a prediction. A state's shares are as our DFT code divides it among the atoms, and another division would give other shares.", "caution": "Some of these results are doubtful; see the notes after them.", "zero_of_the_shifts": "The blank only adds HfO₂ to HfO₂, which should shift nothing, yet its vacuum step lies 0.26 ± 0.05 V from that of the stack with no layer, for an unknown cause. So the zero of these shifts is unsure by about that much, and those from the blank were mostly more negative than the measured ones.", "threshold_shift_of_all_cells_V": {"mean": -0.675, "standard_error": 0.064, "cells": 128, "mean_from_the_stack_with_no_layer": -0.411}, "r2SCAN": {"vacuum_step_hafnia_less_silica_eV": -0.71, "slab_gap_eV": 4.466, "highest_filled_state_shares": {"O": 0.95, "Si": 0.0, "Hf": 0.02, "Pm": 0.01, "La": 0.02}, "lowest_empty_state_shares": {"O": 0.42, "Si": 0.01, "Hf": 0.51, "Pm": 0.01, "La": 0.04}, "threshold_shift_V": -0.882, "largest_force_left_eV_per_angstrom": 0.197, "dopants": {"La": {"effective_coordination_number": 4.64, "oxygen_bond_angstrom": 2.377, "share_of_its_oxygens_on_Si": 0.4, "share_of_its_oxygens_on_Hf": 0.53}, "Pm": {"effective_coordination_number": 5.75, "oxygen_bond_angstrom": 2.392, "share_of_its_oxygens_on_Si": 0.26, "share_of_its_oxygens_on_Hf": 0.65}}, "Si_O_Si_bridges": 43, "oxygens_on_one_Si": 10, "O_O_bonds": 0}, "structure_from_the_learned_potentials": {"cell_angstrom": [10.5, 10.5, 29.0], "elements": "O O O Si O O Si O O Si Si Si O O Si Si O Si O Si O Si Si Si O O Si O Si O O O Si Si O O Si O O Si O O Si O O O O O O O O O O Si O Si Si O O Si O O O O O O O O Si O O O O O O O Hf Hf Hf Hf Hf Hf O Hf O Hf O O O O Hf O Hf O O O Hf O O Hf O O O O O O Hf Hf O O O O Hf Hf O O O O O O O O O O Hf O O O O O Hf Hf Hf Hf O Hf O Hf O O O O O Hf O O O O Pm O O La Pm O O O La O O Pm La O La Pm", "tags": "10010000100000111011110111110010001010000100001011110011000110000111010121122221211111121222112222112211111121212121211121222121221122221212122111111111111111111111", "positions_angstrom": [[1.67, 4.767, 15.142], [1.394, 6.51, 7.275], [8.62, 4.161, 5.018], [0.692, 6.529, 10.792], [8.257, 10.079, 8.557], [5.277, 7.773, 5.489], [3.845, 8.242, 6.057], [9.301, 0.424, 6.456], [4.904, 8.297, 10.079], [4.896, 7.31, 8.768], [1.675, 0.043, 8.643], [8.517, 4.153, 8.146], [9.757, 8.275, 7.189], [2.667, 0.768, 7.606], [8.52, 10.261, 10.172], [7.027, 2.411, 10.984], [7.53, 0.844, 10.901], [6.628, 7.547, 6.343], [4.486, 5.855, 9.39], [0.942, 0.813, 11.246], [4.051, 2.044, 9.828], [7.793, 7.875, 12.064], [4.367, 3.67, 6.06], [4.722, 8.093, 11.715], [8.676, 8.31, 13.314], [10.208, 5.311, 11.31], [8.649, 5.032, 11.014], [0.95, 7.64, 11.89], [2.022, 5.938, 5.892], [6.277, 7.185, 7.91], [8.236, 8.787, 10.783], [3.202, 4.806, 5.926], [3.911, 0.792, 6.596], [8.727, 9.536, 7.107], [6.474, 2.707, 9.46], [3.847, 7.892, 7.661], [0.672, 5.907, 15.68], [3.892, 2.138, 5.638], [4.679, 3.568, 7.65], [0.535, 7.675, 7.996], [0.061, 2.708, 6.186], [6.035, 2.516, 12.21], [7.195, 4.681, 5.688], [7.486, 8.92, 6.275], [1.434, 8.998, 8.239], [0.747, 5.16, 5.176], [4.522, 1.25, 19.023], [3.81, 9.864, 5.815], [0.033, 7.121, 9.426], [9.936, 0.373, 10.743], [6.214, 8.204, 12.382], [1.648, 2.318, 11.142], [7.202, 4.192, 7.226], [10.064, 4.243, 5.837], [7.809, 6.235, 11.751], [3.608, 5.555, 10.738], [5.148, 2.332, 8.578], [7.341, 6.294, 5.627], [0.371, 0.977, 8.442], [3.338, 2.476, 11.253], [1.957, 10.495, 10.245], [2.702, 7.331, 5.303], [9.688, 4.899, 7.289], [8.979, 2.593, 8.262], [5.714, 4.137, 5.21], [2.084, 5.822, 10.354], [3.711, 4.081, 11.39], [8.3, 5.049, 9.445], [9.943, 1.676, 7.311], [7.44, 2.518, 14.674], [5.21, 1.019, 7.592], [3.798, 9.077, 12.571], [10.048, 0.798, 23.982], [4.641, 9.235, 17.971], [9.953, 1.906, 19.532], [1.299, 3.191, 21.966], [3.051, 4.608, 22.448], [1.298, 1.946, 23.554], [8.304, 7.19, 23.558], [8.438, 3.417, 16.204], [6.551, 4.61, 22.447], [8.349, 3.028, 19.834], [4.595, 4.012, 18.149], [8.155, 8.508, 19.641], [3.852, 3.502, 15.43], [3.175, 7.867, 17.144], [6.507, 4.355, 20.268], [8.31, 8.44, 21.975], [6.746, 1.879, 19.719], [1.3, 5.719, 22.167], [10.051, 9.855, 22.46], [1.302, 8.44, 21.974], [1.263, 3.017, 19.786], [8.688, 7.032, 18.3], [10.054, 8.487, 23.937], [3.05, 8.489, 23.93], [8.3, 1.944, 23.552], [3.048, 3.241, 23.923], [7.962, 9.656, 17.987], [4.886, 3.022, 19.878], [10.049, 3.24, 23.928], [4.799, 0.47, 22.164], [10.036, 9.422, 20.139], [9.903, 9.875, 15.475], [3.256, 7.357, 19.197], [8.445, 4.266, 18.235], [1.409, 8.563, 19.833], [3.105, 4.624, 16.886], [4.802, 5.723, 22.159], [2.315, 1.032, 15.936], [6.548, 3.24, 23.918], [1.334, 4.202, 18.145], [3.048, 9.857, 22.457], [3.293, 0.467, 17.595], [3.055, 6.046, 23.976], [3.054, 3.857, 20.362], [8.302, 0.467, 22.168], [10.081, 4.402, 20.265], [3.58, 1.858, 12.747], [0.563, 6.849, 19.632], [3.05, 0.8, 23.979], [7.009, 4.859, 15.84], [1.298, 0.468, 22.169], [4.797, 3.196, 21.964], [6.549, 9.858, 22.456], [6.517, 9.761, 20.21], [6.552, 6.046, 23.975], [1.88, 1.523, 18.624], [8.306, 3.191, 21.966], [8.302, 5.72, 22.164], [6.449, 0.584, 18.15], [4.77, 8.514, 19.885], [4.798, 1.946, 23.548], [4.803, 7.193, 23.554], [10.05, 6.045, 23.98], [10.051, 4.606, 22.452], [6.386, 7.3, 19.639], [1.302, 7.192, 23.559], [5.147, 0.838, 16.577], [6.553, 8.488, 23.928], [3.077, 9.659, 20.418], [4.801, 8.445, 21.972], [6.547, 0.8, 23.977], [10.184, 5.565, 18.493], [8.237, 3.493, 11.418], [7.946, 1.823, 17.396], [4.278, 6.23, 16.686], [0.836, 0.507, 12.847], [1.503, 8.801, 13.68], [1.806, 9.357, 17.917], [0.24, 7.166, 14.818], [8.52, 8.153, 15.631], [10.309, 0.654, 17.459], [10.04, 2.298, 15.535], [1.582, 6.483, 16.962], [9.842, 5.239, 16.348], [1.822, 2.483, 14.336], [4.196, 6.536, 11.908], [7.084, 9.919, 14.851], [6.387, 5.617, 18.087], [5.696, 3.865, 14.083], [3.343, 8.903, 15.452], [8.743, 0.71, 13.945], [4.93, 10.401, 14.418]]}, "structure_after_r2SCAN": {"cell_angstrom": [10.5, 10.5, 29.0], "elements": "O O O Si O O Si O O Si Si Si O O Si Si O Si O Si O Si Si Si O O Si O Si O O O Si Si O O Si O O Si O O Si O O O O O O O O O O Si O Si Si O O Si O O O O O O O O Si O O O O O O O Hf Hf Hf Hf Hf Hf O Hf O Hf O O O O Hf O Hf O O O Hf O O Hf O O O O O O Hf Hf O O O O Hf Hf O O O O O O O O O O Hf O O O O O Hf Hf Hf Hf O Hf O Hf O O O O O Hf O O O O Pm O O La Pm O O O La O O Pm La O La Pm", "tags": "10010000100000111011110111110010001010000100001011110011000110000111010121122221211111121222112222112211111121212121211121222121221122221212122111111111111111111111", "positions_angstrom": [[2.0, 5.214, 14.483], [1.394, 6.51, 7.275], [8.62, 4.161, 5.018], [0.614, 6.694, 10.88], [8.257, 10.079, 8.557], [5.277, 7.773, 5.489], [3.845, 8.242, 6.057], [9.301, 0.424, 6.456], [4.968, 8.316, 10.035], [4.896, 7.31, 8.768], [1.675, 0.043, 8.643], [8.517, 4.153, 8.146], [9.757, 8.275, 7.189], [2.667, 0.768, 7.606], [8.487, 10.216, 10.175], [6.975, 2.36, 11.008], [7.48, 0.804, 10.868], [6.628, 7.547, 6.343], [4.354, 5.896, 9.375], [0.886, 0.963, 11.092], [3.99, 2.029, 9.697], [7.659, 7.759, 12.028], [4.367, 3.67, 6.06], [4.689, 8.13, 11.646], [8.578, 7.704, 13.285], [10.016, 5.547, 11.42], [8.535, 5.07, 10.988], [0.945, 7.903, 11.837], [2.022, 5.938, 5.892], [6.277, 7.185, 7.91], [8.229, 8.763, 10.853], [3.202, 4.806, 5.926], [3.911, 0.792, 6.596], [8.727, 9.536, 7.107], [6.427, 2.713, 9.503], [3.847, 7.892, 7.661], [1.063, 6.278, 15.215], [3.892, 2.138, 5.638], [4.679, 3.568, 7.65], [0.535, 7.675, 7.996], [0.061, 2.708, 6.186], [6.055, 2.339, 12.301], [7.195, 4.681, 5.688], [7.486, 8.92, 6.275], [1.434, 8.998, 8.239], [0.747, 5.16, 5.176], [4.887, 1.508, 18.262], [3.81, 9.864, 5.815], [0.02, 7.145, 9.425], [9.884, 0.414, 10.691], [6.141, 8.263, 12.377], [1.567, 2.47, 10.87], [7.202, 4.192, 7.226], [10.064, 4.243, 5.837], [7.44, 6.152, 11.563], [3.513, 5.594, 10.744], [5.148, 2.332, 8.578], [7.341, 6.294, 5.627], [0.371, 0.977, 8.442], [3.253, 2.504, 11.048], [1.942, 10.552, 10.237], [2.702, 7.331, 5.303], [9.688, 4.899, 7.289], [8.979, 2.593, 8.262], [5.714, 4.137, 5.21], [1.956, 5.823, 10.528], [3.701, 4.079, 11.298], [8.316, 5.074, 9.408], [9.943, 1.676, 7.311], [7.915, 3.23, 14.073], [5.21, 1.019, 7.592], [3.789, 9.239, 12.33], [10.405, 0.951, 23.399], [5.063, 9.527, 17.364], [10.276, 2.148, 18.823], [1.656, 3.344, 21.383], [3.408, 4.761, 21.864], [1.656, 2.099, 22.971], [8.662, 7.343, 22.974], [8.838, 3.868, 15.712], [6.908, 4.762, 21.864], [8.686, 3.22, 19.285], [4.961, 4.312, 17.633], [8.49, 8.79, 19.088], [4.121, 3.799, 14.941], [3.623, 8.135, 16.596], [6.854, 4.519, 19.7], [8.667, 8.593, 21.392], [7.108, 2.07, 18.983], [1.657, 5.872, 21.584], [10.408, 10.008, 21.877], [1.659, 8.593, 21.391], [1.629, 3.185, 19.194], [9.093, 7.297, 17.793], [10.412, 8.64, 23.354], [3.407, 8.642, 23.347], [8.657, 2.096, 22.969], [3.405, 3.394, 23.339], [8.204, 9.913, 17.425], [5.243, 3.197, 19.277], [10.406, 3.392, 23.344], [5.156, 0.623, 21.58], [10.39, 9.632, 19.59], [10.187, 10.2, 14.991], [3.703, 7.605, 18.585], [8.758, 4.528, 17.743], [1.755, 8.813, 19.241], [3.471, 4.945, 16.403], [5.159, 5.876, 21.576], [2.315, 1.313, 15.48], [6.905, 3.393, 23.335], [1.695, 4.399, 17.577], [3.405, 10.01, 21.873], [3.607, 0.67, 16.882], [3.412, 6.199, 23.392], [3.412, 4.014, 19.775], [8.659, 0.62, 21.585], [10.445, 4.592, 19.711], [3.509, 1.708, 12.415], [1.019, 7.05, 19.078], [3.407, 0.953, 23.395], [7.36, 5.336, 15.488], [1.655, 0.621, 21.586], [5.154, 3.349, 21.381], [6.907, 10.01, 21.873], [6.879, 9.962, 19.747], [6.909, 6.199, 23.392], [2.258, 1.684, 18.092], [8.663, 3.344, 21.383], [8.66, 5.872, 21.58], [6.753, 0.904, 17.317], [5.162, 8.817, 19.303], [5.156, 2.099, 22.965], [5.16, 7.346, 22.971], [10.408, 6.198, 23.397], [10.409, 4.759, 21.869], [6.747, 7.568, 19.022], [1.659, 7.344, 22.975], [5.349, 1.159, 15.791], [6.91, 8.641, 23.344], [3.432, 9.875, 19.836], [5.158, 8.598, 21.388], [6.905, 0.953, 23.393], [10.561, 5.796, 18.011], [8.157, 3.5, 11.356], [8.207, 2.109, 16.589], [4.706, 6.501, 16.087], [0.821, 0.801, 12.691], [1.686, 9.276, 13.509], [2.133, 9.564, 17.341], [0.586, 7.666, 14.626], [8.798, 8.428, 15.39], [10.796, 1.018, 16.791], [10.414, 2.685, 15.111], [2.051, 6.694, 16.487], [10.25, 5.552, 15.874], [1.997, 2.888, 13.944], [4.166, 6.58, 11.878], [7.339, 10.261, 14.246], [6.727, 5.823, 17.651], [6.034, 4.438, 13.785], [3.628, 9.423, 15.057], [8.926, 1.151, 13.618], [5.189, 10.77, 13.672]]}, "notes_on_the_results": {"known_limit": "Where our DFT code holds a lanthanide's 4f shell in the core, it uses pslibrary's PAW files with an added f projector. That projector was set by agreement with VASP, so a repeat in VASP isn't wholly independent. "}, "run_times": ["melt and quench of 2 cells with the learned potential PET-MAD, 64 runs (164 atoms): 2,078 to 4,706 s each on 4 vCPUs (AMD EPYC, Intel Xeon).", "r²SCAN relaxation in our DFT code, 128 runs (164 atoms): 149 to 1,070 s each on 16 vCPUs (AMD EPYC, Intel Xeon).", "HSE06 single point in our DFT code, 4 runs (164 atoms): 526 to 915 s each on 16 vCPUs (AMD EPYC, Intel Xeon)."]}